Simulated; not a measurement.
{"formula": "PdAg3", "space_group": "Pmmn", "property": "plasma frequency and Fermi velocity", "method": {"name": "r²SCAN", "program": "The DFT code and BoltzTraP2 26.3.1", "known_error": "In our tests on 28 metals, its plasma frequencies missed the measured ones by 13% in the median and were mostly too high, most of all in the magnets Fe and FeSn, at 1.7 and 2.6 times the measured."}, "notes": ["BoltzTraP2 interpolated the bands from 4676 irreducible k-points. The sums over the Fermi surface are at 300 K, without spin–orbit coupling. The plasma frequency is Drude's, unscreened. All electrons are taken to have one mean free path λ, which isn't calculated. Correlations that make electrons heavier are left out."], "values": {"plasma_frequency_eV": 6.93, "rms_fermi_velocity_1e5_m_per_s": 10.9, "resistivity_times_mean_free_path_1e-16_ohm_m2": 11.6, "lowest_plasma_frequency_eV": 6.82, "highest_plasma_frequency_eV": 6.99, "resistivity_times_mean_free_path_along_best_axis_1e-16_ohm_m2": 11.4, "resistivity_times_mean_free_path_along_worst_axis_1e-16_ohm_m2": 11.9}, "structure": {"origin_choice": 2, "cell": {"a": 4.697, "b": 5.753, "c": 4.923}, "sites": [["Pd", "2a", 0.25, 0.25, 0.1707], ["Ag", "2b", 0.25, 0.75, 0.1653], ["Ag", "4e", 0.25, 0.5003, 0.6702]], "relaxed_in": "r²SCAN", "starting_structure": "a calculated one from the Open Quantum Materials Database"}, "ground_state": {"method": "r²SCAN", "program": "dft", "energy_above_hull_meV_per_atom": 10, "magnetic_order": "none"}, "notes_on_the_results": {"notes": ["The plasma frequency is 6.99 eV along c, 6.97 along b and 6.82 along a, with a root mean square of 6.93. On their own k-mesh, these sums have 0.26 states per eV and atom at the Fermi level.", "The resistivity times λ is 11.4 × 10⁻¹⁶ Ω m² along c, 11.5 along b and 11.9 along a, with a harmonic mean of 11.6.", "The remaining notes are on the crystal's structure and ground state.", "The crystal lies 10 meV per atom above another structure of this formula, one built by analogy with a form of PdCu₃, in space group P4/mmm."]}, "run_times": {"this_property": ["r²SCAN single point with band energies (8 atoms, 336 k-points, bands at 108 k-points): 33 s on 4 vCPUs (Intel Xeon).", "r²SCAN single point with band energies, 13 runs (8 atoms, 336 k-points): from 11 s (bands at 270 k-points) to 37 s (bands at 935 k-points) on 16 vCPUs (Intel Xeon), summing to 5.0 min.", "BoltzTraP2, band interpolation and Boltzmann transport, 4 runs (8 atoms, 7 bands): from 13 s (108 irreducible k-points) to 21 s (1,700 irreducible k-points) on 4 vCPUs (Intel Xeon), summing to 60 s.", "BoltzTraP2, band interpolation and Boltzmann transport (8 atoms, 7 bands, 4,676 irreducible k-points): 74 s on 32 vCPUs (Intel Xeon).", "Together these used 2.1 vCPU-hours."]}}